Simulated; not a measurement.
{"formula": "Pt12In3Sb", "space_group": "P4/mmm", "property": "electric field gradients and quadrupole couplings", "method": {"name": "r²SCAN", "program": "dft", "known_error": "These runs use's own PAW data, which differ from the ground state's."}, "notes": ["The gradients are for atoms at rest. Vzz is the tensor's principal value of largest size. A coupling is the size of eQVzz/h, for the isotope's tabulated quadrupole moment Q (Stone, IAEA, INDC(NDS)-0833, 2021). A site's number counts its element's sites in the structure's order.", "Spin–orbit coupling is left out, which can move the gradients at and beside Pt, In and Sb. In our tests it moved some heavy elements' by next to nothing, and Bi's in Bi₂Se₃ by over half."], "caution": "Some of these results are doubtful; see the notes after them.", "values": {"sites": {"Pt1": {"Vzz_1e21_V_per_m2": -9.03, "asymmetry": 0.0, "Vzz_axis": "along c"}, "Pt2": {"Vzz_1e21_V_per_m2": -23.2, "asymmetry": 0.0, "Vzz_axis": "along c"}, "Pt3": {"Vzz_1e21_V_per_m2": -10.1, "asymmetry": 0.0, "Vzz_axis": "along c"}, "Pt4": {"Vzz_1e21_V_per_m2": -9.97, "asymmetry": 0.05, "Vzz_axis": "at right angles to c"}, "Pt5": {"Vzz_1e21_V_per_m2": -14.9, "asymmetry": 0.13, "Vzz_axis": "at right angles to c"}, "In1": {"Vzz_1e21_V_per_m2": -0.38, "asymmetry": 0.0, "isotope": "115In", "quadrupole_coupling_size_MHz": 7.16, "highest_NQR_line_MHz": 1.19}, "In2": {"Vzz_1e21_V_per_m2": 0.15, "asymmetry": 0.0, "isotope": "115In", "quadrupole_coupling_size_MHz": 2.82, "highest_NQR_line_MHz": 0.469}, "Sb": {"Vzz_1e21_V_per_m2": 1.05, "asymmetry": 0.0, "isotope": "121Sb", "quadrupole_coupling_size_MHz": 13.8, "highest_NQR_line_MHz": 4.14}}}, "structure": {"cell": {"a": 4.018, "c": 16.108}, "sites": [["Pt", "1a", 0, 0, 0], ["Pt", "1b", 0, 0, 0.5], ["Pt", "2g", 0, 0, 0.2499], ["Pt", "4i", 0, 0.5, 0.1241], ["Pt", "4i", 0, 0.5, 0.3741], ["In", "1c", 0.5, 0.5, 0], ["In", "2h", 0.5, 0.5, 0.2464], ["Sb", "1d", 0.5, 0.5, 0.5]], "relaxed_in": "r²SCAN", "starting_structure": "a calculated one from the Alexandria database"}, "ground_state": {"method": "r²SCAN", "program": "dft", "energy_above_hull_meV_per_atom": 12, "magnetic_order": "none"}, "notes_on_the_results": {"notes": ["By Löwdin's projections in the DFT code, Pt2's d orbitals hold 9.09 electrons, and dxy + dx²−y² − (dxz + dyz)/2 − dz² is −0.01, with z along the axis of Vzz; Pt3's d orbitals hold 9.03 electrons, and dxy + dx²−y² − (dxz + dyz)/2 − dz² is +0.05, with z along the axis of Vzz; Pt5's d orbitals hold 9.05 electrons, and dxy + dx²−y² − (dxz + dyz)/2 − dz² is +0.03, with z along the axis of Vzz. These counts move charge from anions to cations, so they compare only between sites with like neighbours, and to about 0.03 electron. A positive imbalance makes Vzz more positive, but uneven p orbitals, which aren't counted, often outweigh it.", "The gradient at Pt1, Pt2, Pt3, Pt4 and Pt5 is what is left of large parts that cancel.", "At In1, In2 and Sb, a coarser mesh of k-points may change the gradient by up to a quarter, or by 0.04 × 10²¹ V/m² where it is small.", "We haven't compared a gradient at Pt1, Pt2, Pt3, Pt4 and Pt5 with measurement, so the known error doesn't cover it."]}, "run_times": {"this_property": ["r²SCAN single point with electric field gradients (16 atoms, 726 k-points): 3.1 min on 4 vCPUs (Intel Xeon).", "r²SCAN single point with electric field gradients on a coarser k-mesh as a check (16 atoms, 324 k-points): 71 s on 4 vCPUs (Intel Xeon).", "r²SCAN single point (16 atoms, 864 k-points): 34 s on 16 vCPUs (AMD EPYC).", "Together these used 26 vCPU-minutes."]}}